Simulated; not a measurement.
{"what": "the Ge 2p XPS line, atom by atom", "series": ["the Ge 2p line in this stack, by the atom's bonds and depth, with typical atoms of the commonest and the most unlike bondings", "the Ge 2p line of Ge in each bonding at an interface, from that of the Ge there, by the stack"], "stack": "HfO₂ on Ge(001)", "model": "The clean cell has 215 atoms and is 11.4 × 11.4 Å in the plane. It repeats 15 Å of Ge and 13 Å of amorphous HfO₂, with no vacuum. The cell is a periodic stack of 15 Å of Ge(001), at its own r²SCAN lattice in the plane, and 13 Å of amorphous HfO₂, of about 10.0 g/cm³. The channel's two faces have 24 Ge–O and 4 Ge–H bonds, and 2 Ge–Ge between their own atoms. The film has just enough oxygen to close every shell. The learned potentials NEP89 and PET-MAD melted the film and cooled it over about 160 ps, with restraints that kept the faces' chosen bonds, the layers and a small dipole, and kept it from crystallising. It was chosen from several such quenches for a clean gap and a weak field in the channel, in r²SCAN. r²SCAN made and undid 12 defects in it, to let it settle, and relaxed its atoms and its period. A real interface has many local structures, and this is only one model.", "method": "XPS binding energies by ΔSCF in VASP 6.6.1, with plane waves to 420 eV and PAW potentials, in the screened hybrid HSE06, the meta-GGA r²SCAN and the GGA PBEsol, each self-consistent. A binding energy is the total energy with one core electron taken from one atom, less the ground state's, with the atoms held. The valence electrons relax about the hole. The hole is spherical and has no spin, and the other core electrons are frozen, so there are no multiplets, spin–orbit splittings, satellites or widths. The structures were relaxed beforehand in our DFT code's HSE06. The runs have the one k-point (¼, ¼, ¼). The electron leaves the cell, and the hole's periodic images are removed by this study's own solution of Komsa and Pasquarello's model, with the layers' calculated optical permittivities. That leaves a lone hole at its nearest interface, with the thick layer on each side going on for ever, and with any layer of under 8.5 Å between them as it is. No layer has free carriers. The PAW files are Ge_d_GW, H, Hf_sv_GW and O. VASP's warning from BRMIX comes once, as a charged cell's run starts from neutral atoms' densities, and is harmless there. Where mixing didn't settle, a run went on by direct minimisation, and any error from FEXCP is that first try's.", "known_errors": "Against measurements, this study's HSE06 values (r²SCAN's at metals) were off on average by 0.32 eV (28.4%) in 55 shifts of atoms at interfaces or defects (with the right sign in 50 of the 51 of 0.3 eV or more), 0.33 eV (12.1%) in 16 shifts between layers (with the right sign in 16 of the 16 of 0.3 eV or more) and 0.42 eV (42% of a typical shift of 1 eV) in 38 lines counted from another element's or from a metal's Fermi level. Our marks are 25% with nine right signs in ten for each of the first two groups, and 0.5 eV for the third. By those, the first misses. Without GeO₂'s values, whose miss led us to change Ge's PAW file, the first group was 0.29 eV (26.6%) off, and the first misses. 49 more measured values have no calculated one. A measured peak's assignment to a bonding is itself often inferred, and some were measured on another shell, as Ga's and Ge's 3d. Of the shifts in the first two groups, Ge's 5 were 0.70 eV (39%) off, too small. As a test of the frozen core, HSE06's shifts between gas molecules were set against all-electron ΔSCF in PySCF: Ge 2p was, on average over 4 shifts, 0.04 eV (1%) too large. In r²SCAN, a cell of twice the area moved six shifts in three clean stacks by up to 0.04 eV (4% of a shift of 1 eV), and a 4 × 4 mesh of k-points by up to 0.01. A shift between two layers includes this model's interface dipole. Its error can only be judged from the band offsets, which have the functional's own error too. In our DFT code's HSE06 its barrier for holes from Ge into amorphous HfO₂, as a mean over its interfaces, is 0.86 eV (32%) under the median of 6 laboratories' measurements, which span 0.6 eV.", "conventions": "A shift is positive where the binding energy is higher, and counts from a layer's mean line in the clean stack: Ge 2p from that of the Ge. A mean line is that of the layer's regular inner atoms, with their mean initial state and the mean screening of up to three of them. A shift's initial-state part is that of the core's Kohn–Sham level in the ground state, and its final-state part is the rest, which comes from how the hole is screened. Each binding energy is calculated as a difference from the same line in a gas. A shift uses no measured value. The valence edge of Ge is its bulk's, at the layer's middle in the clean stack, in each functional's own bands, and a crystal's includes spin–orbit coupling. Its distance from this cell's last filled level is our DFT code's, with r²SCAN's for PBEsol. A measurement from the Fermi level is higher by that level's height over the edge. An IAO charge is an atom's charge in our DFT code's intrinsic atomic orbitals, in HSE06, without the hole. Atoms keep their numbers in the clean stack. A depth counts from the plane that divides two layers, which an interface's own atoms can lie on either side of. Interface 1 is the upper (001) face of Ge under HfO₂. Interface 2 is the lower (001) face of Ge under HfO₂.", "mean_lines": [{"line": "Ge 2p", "layer": "Ge", "inner_atoms": 56, "of_which_a_hole_counts_in_the_mean": 1, "shift_eV": "the zero", "Ge 2p binding energy from the valence edge of Ge, less that of gaseous GeH₄ from the vacuum, eV": {"HSE06": -7.51, "r²SCAN": -7.42, "PBEsol": -7.19}, "standard_deviation_of_their_initial_state_shifts_in_PBEsol_eV": 0.07, "slope_of_the_layer's_initial_state_shifts_along_z_in_PBEsol_eV_per_nm": -0.14, "part of the line that is screening by the other layers, in the continuum model, eV": 0.02}], "atoms_with_a_hole": [{"atom": "Ge78", "place": "1.7 Å into the Ge from interface 1", "bonds_angstrom": {"Ge86": 2.459, "Ge65": 2.479, "Ge70": 2.498, "Ge81": 2.508}, "iao_charge": -0.1, "Ge 2p shift, eV": {"HSE06": -0.19, "r²SCAN": -0.21, "PBEsol": -0.21}, "parts_of_PBEsol's_shift_eV": {"initial_state": -0.18, "final_state": -0.03}}, {"atom": "Ge85", "place": "0.7 Å into the Ge from interface 1", "bonds_angstrom": {"H96": 1.54, "O90": 1.805, "Ge74": 2.408, "Ge79": 2.42}, "iao_charge": 0.58, "Ge 2p shift, eV": {"HSE06": 0.59, "r²SCAN": 0.59, "PBEsol": 0.49}, "parts_of_PBEsol's_shift_eV": {"initial_state": 0.05, "final_state": 0.44}}, {"atom": "Ge83", "place": "0.6 Å into the Ge from interface 1", "bonds_angstrom": {"H94": 1.518, "Ge80": 2.428, "Ge73": 2.432, "Ge86": 2.476}, "iao_charge": 0.07, "Ge 2p shift, eV": {"HSE06": -0.34, "r²SCAN": -0.35, "PBEsol": -0.37}, "parts_of_PBEsol's_shift_eV": {"initial_state": -0.42, "final_state": 0.05}}, {"atom": "Ge86", "place": "0.6 Å into the Ge from interface 1", "bonds_angstrom": {"O97": 1.765, "Ge78": 2.459, "Ge77": 2.474, "Ge83": 2.476}, "iao_charge": 0.52, "Ge 2p shift, eV": {"HSE06": 0.18, "r²SCAN": 0.16, "PBEsol": 0.1}, "parts_of_PBEsol's_shift_eV": {"initial_state": -0.14, "final_state": 0.24}}, {"atom": "Ge8", "place": "0.5 Å into the Ge from interface 2", "bonds_angstrom": {"O110": 1.757, "O101": 1.825, "Ge13": 2.414, "Ge16": 2.518}, "iao_charge": 0.87, "Ge 2p shift, eV": {"HSE06": 0.84, "r²SCAN": 0.82, "PBEsol": 0.73}, "parts_of_PBEsol's_shift_eV": {"initial_state": 0.18, "final_state": 0.55}}, {"atom": "Ge43", "place": "7.6 Å into the Ge from interface 2", "bonds_angstrom": {"Ge52": 2.447, "Ge49": 2.457, "Ge34": 2.459, "Ge35": 2.46}, "iao_charge": 0.0, "Ge 2p shift, eV": {"HSE06": 0.0, "r²SCAN": 0.0, "PBEsol": 0.0}, "parts_of_PBEsol's_shift_eV": {"initial_state": 0.0, "final_state": 0.0}}], "agreement_of_the_functionals_on_those_shifts": {"margin": 0.1, "all methods": {"on_each_atom's_sign": {"agree": 4, "disagree": 0, "too_close_to_tell": 2}, "on_each_pair's_order": {"agree": 14, "disagree": 0, "too_close_to_tell": 1}}, "r²SCAN against HSE06": {"on_each_atom's_sign": {"agree": 5, "disagree": 0, "too_close_to_tell": 1}, "on_each_pair's_order": {"agree": 15, "disagree": 0}, "mean_difference": -0.0117, "mean_absolute_difference_as_percent_of_the_mean_size": 3.3, "mean_absolute_difference_in_changes_between_atoms_as_percent_of_their_mean_size": 2.0}, "PBEsol against HSE06": {"on_each_atom's_sign": {"agree": 4, "disagree": 0, "too_close_to_tell": 2}, "on_each_pair's_order": {"agree": 14, "disagree": 0, "too_close_to_tell": 1}, "mean_difference": -0.0567, "mean_absolute_difference_as_percent_of_the_mean_size": 15.9, "mean_absolute_difference_in_changes_between_atoms_as_percent_of_their_mean_size": 10.0}}, "PBEsol's initial-state shifts of all the Ge atoms, with no hole": [{"layer": "Ge", "bonded_to": "four Ge", "atoms": 72, "mean_eV": -0.03, "range_eV": [-0.24, 0.21]}, {"layer": "Ge", "bonded_to": "three Ge and one H", "atoms": 2, "mean_eV": -0.26, "range_eV": [-0.42, -0.09]}, {"layer": "Ge", "bonded_to": "three Ge and one O", "atoms": 2, "mean_eV": -0.15, "range_eV": [-0.15, -0.14]}, {"layer": "Ge", "bonded_to": "two Ge, one H and one O", "atoms": 2, "mean_eV": 0.17, "range_eV": [0.05, 0.28]}, {"layer": "Ge", "bonded_to": "two Ge and two O", "atoms": 10, "mean_eV": 0.11, "range_eV": [-0.09, 0.42]}], "median minutes for one hole on 32 CPUs, with each functional starting from the last one's orbitals": {"PBEsol": 6.3, "r²SCAN": 7.8, "HSE06": 52.7}, "run_times": ["single points of the ground state in VASP, in PBEsol, then r²SCAN, then HSE06 (215 atoms): 5,468 s on 32 vCPUs (Intel Xeon).", "single points with a core hole in VASP, in PBEsol, then r²SCAN, then HSE06, 6 runs (215 atoms): 3,303 to 6,465 s each on 32 vCPUs (AMD EPYC, Intel Xeon)."]}